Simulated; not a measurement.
{"formula": "Cs4CdSb2Cl12", "space_group": "R-3m", "property": "Seebeck coefficient against doping and temperature", "of": {"carriers": "electrons"}, "method": {"name": "Boltzmann equation at a constant relaxation time, on r²SCAN's bands with spin–orbit coupling and without rVV10", "program": "The DFT code and BoltzTraP2 26.3.1", "known_error": "In our only tests with gaps over 1 eV in r²SCAN, on three oxides and TiCoSb, whose gaps reach 2.2 eV, it fell short of all 14 measured coefficients, typically by a third. Our checks add no k-points between the lines that a note describes, so a value can occasionally be off by several times what they show, above all where many bands cross near an edge, as in a supercell."}, "notes": ["Each mass is that of one parabolic band with as many electrons and the same conductivity or Seebeck coefficient.", "The values without an axis are for grains of all orientations side by side.", "While one sign of carrier conducts, the coefficient depends on how the relaxation time changes with energy, and not on its length. The second set of values has scattering in proportion to the density of states, which in doped crystals missed measurements by more, nearly always falling short, and sometimes had the wrong sign.", "The highest power factor is sought among the dopings of 10¹⁷ to 10²¹ per cm³ that give the coefficient the carriers' own sign, and leave the Fermi level within 0.5 eV of the gap.", "Doping only moves the Fermi level in the static crystal's bands, which is crude at 10²¹ per cm³. Phonon drag and polarons are left out, and whether the crystal can be so doped or so heated isn't calculated.", "The remaining notes are on the crystal's structure and ground state.", "The gap of a halide in r²SCAN+rVV10 is typically 25 to 35% too narrow, by our tests."], "values": {"net_doping_per_cm3": [1e+18, 1e+19, 1e+20, 1e+21], "seebeck_coefficient_microvolt_per_K": {"300 K": [-510, -314, -136, -16], "600 K": [-595, -398, -205, -30], "900 K": [-635, -436, -240, -43]}, "seebeck_coefficient_with_scattering_by_density_of_states_microvolt_per_K": {"300 K": [-458, -263, -90, 37], "600 K": [-540, -342, -150, 20], "900 K": [-586, -387, -191, -5]}, "seebeck_coefficient_by_axis_microvolt_per_K": {"a": {"300 K": [-510, -314, -135, -14], "600 K": [-594, -396, -203, -28], "900 K": [-633, -435, -238, -42]}, "c": {"300 K": [-511, -315, -138, -18], "600 K": [-598, -400, -207, -32], "900 K": [-637, -438, -242, -44]}}, "conductivity_over_relaxation_time_1e18_per_ohm_m_s": {"300 K": [0.048, 0.47, 4.4, 23], "600 K": [0.038, 0.38, 3.5, 18], "900 K": [0.028, 0.28, 2.6, 15]}, "conductivity_over_relaxation_time_by_axis_1e18_per_ohm_m_s": {"a": {"300 K": [0.044, 0.44, 4.1, 20], "600 K": [0.035, 0.35, 3.2, 16], "900 K": [0.026, 0.25, 2.4, 13]}, "c": {"300 K": [0.055, 0.55, 5.2, 28], "600 K": [0.044, 0.44, 4.1, 22], "900 K": [0.033, 0.33, 3.1, 18]}}, "fermi_level_above_the_conduction_band_bottom_eV": {"300 K": [-0.09, -0.03, 0.05, 0.23], "600 K": [-0.24, -0.12, 0.01, 0.21], "900 K": [-0.42, -0.24, -0.05, 0.19]}, "conductivity_mass_in_electron_masses": {"300 K": [0.59, 0.6, 0.63, 1.2], "600 K": [0.74, 0.75, 0.8, 1.5], "900 K": [1.0, 1.0, 1.1, 1.9]}, "seebeck_mass_in_electron_masses": {"300 K": [1.1, 1.1, 1.1, 0.53], "600 K": [1.1, 1.1, 1.1, 0.5], "900 K": [1.0, 0.99, 0.97, 0.48]}, "highest_power_factor_over_relaxation_time_1e10_W_per_m_K2_s": {"300 K": 8.3, "600 K": 15, "900 K": 16}, "doping_at_that_power_factor_per_cm3": {"300 K": 9e+19, "600 K": 1e+20, "900 K": 2e+20}, "seebeck_coefficient_at_that_power_factor_microvolt_per_K": {"300 K": -147, "600 K": -175, "900 K": -191}, "gap_of_these_bands_eV": 2.69}, "structure": {"cell": {"a": 7.505, "c": 36.646}, "sites": [["Cs", "6c", 0, 0, 0.1237], ["Cs", "6c", 0, 0, 0.3744], ["Cd", "3a", 0, 0, 0], ["Sb", "6c", 0, 0, 0.2446], ["Cl", "18h", 0.1601, 0.8399, 0.2071], ["Cl", "18h", 0.1621, 0.8379, 0.9586]], "relaxed_in": "r²SCAN+rVV10", "starting_structure": "a calculated one from the Open Quantum Materials Database"}, "ground_state": {"method": "r²SCAN+rVV10", "program": "dft", "energy_above_hull_meV_per_atom": 0, "magnetic_order": "none"}, "notes_on_the_results": {"notes": ["The bands have a gap of 2.69 eV, against a gap of 2.73 eV without spin–orbit coupling.", "The sums count the calculated bands' states within 1.2 eV of the band edges, with BoltzTraP2's limit on the Fermi function's argument (fd._FD_XMAX) set to 60. For the second set, our script finds the mean squared velocity at each energy in bins of 0.005 meV, on up to eight randomly shifted k-meshes.", "BoltzTraP2 interpolated the bands from 1,070 k-points that symmetry leaves distinct, and misses further points near the edges by about 1 meV. The crystal's lattice planes lie up to 12.2 Å apart, so each k-point near a band edge was put on a line of 16 across the zone, at right angles to those planes. As a check, the sums were repeated with lines of half as many, and with a Fourier series that is smoother from one line to the next, each time with other random shifts. That changes the given tables of Seebeck coefficients and conductivities by 1% or less, with a coefficient's size taken as at least 86 μV/K and at most 500."]}, "run_times": {"this_property": ["r²SCAN single point, 2 runs (19 atoms): 12 s (25 k-points) and 17 s (64 k-points) on 4 vCPUs (AMD EPYC).", "r²SCAN single point with band energies (19 atoms, 25 k-points, bands at 26 k-points): 12 s on 16 vCPUs (AMD EPYC).", "r²SCAN single point with band energies (19 atoms, 25 k-points, bands at 5 k-points): 15 s on 4 vCPUs (AMD EPYC).", "r²SCAN+SOC single point with band energies, 3 runs (19 atoms, 25 k-points): from 19 s (bands at 10 k-points) to 66 s (bands at 95 k-points) on 16 vCPUs (Intel Xeon), summing to 2.2 min.", "r²SCAN+SOC single point with band energies, 5 runs (19 atoms, 25 k-points): from 2.1 min (bands at 186 k-points) to 5.1 min (bands at 185 k-points) on 16 vCPUs (Intel Xeon), summing to 18 min.", "BoltzTraP2, band interpolation and Boltzmann transport, 3 runs (19 atoms, 6 bands): from 8 s (542 irreducible k-points) to 13 s (1,070 irreducible k-points) on 4 vCPUs (AMD EPYC), summing to 31 s.", "Together these used 5.6 vCPU-hours."]}}